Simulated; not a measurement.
{"formula": "Ca0.246Sr0.754O", "space_group": "Fm-3m", "property": "random alloy", "of": {"alloy": "Ca1-xSrxO", "x": 0.754}, "method": {"name": "r²SCAN on a special quasirandom cell of 130 atoms, at 0 K and without the entropy of mixing; the gap is HSE06's without spin–orbit coupling, self-consistent on one k-point, plus what a dense mesh adds in the end members, and with degenerate band edges averaged", "program": "The DFT code, and icet 4.0 for the arrangement", "known_error": "In our tests on four oxides of alkali or alkaline-earth metals to which it gave over 4 eV, HSE06 was 1.0 to 1.7 eV narrower than the measured band gap; in 15 alloys, mostly of tetrahedral semiconductors, its bowing was 0.2 eV off on average."}, "notes": ["The gap with spin–orbit coupling is HSE06's, less the 0.02 eV that the coupling takes from the end members' gaps in r²SCAN, in proportion.", "The distances are means over each shared site's 6 nearest atoms.", "The formation energy is relative to fcc Ca, fcc Sr (ferromagnetic in r²SCAN, unlike the real metal; the moments lower that metal by about 8 meV per Sr atom) and O₂ molecules.", "In hindsight, the tests on four oxides probably overstate HSE06's error by about a fifth, since for Li₂O and CaO they set its indirect gap against a measured one that is probably direct. With its direct gaps for those two, HSE06 is about 0.8 to 1.35 eV too narrow."], "structure": {"cell": {"a": 5.076}, "sites": [[{"Ca": 0.246, "Sr": 0.754}, "4a", 0, 0, 0], ["O", "4b", 0.5, 0.5, 0.5]], "relaxed_in": "r²SCAN", "starting_structure": "one between the relaxed CaO and SrO, both begun in the structure of CaO, which is a measured one from the Crystallography Open Database"}, "values": {"band_gap_eV": 4.88, "band_gap_with_spin_orbit_eV": 4.86, "gap_type": "indirect", "valence_top_at": "Γ", "conduction_bottom_at": "X", "least_direct_gap_eV": 5.03, "bowing_at_this_x_eV": 0.22, "end_members_gaps_in_this_structure_eV": {"CaO": 5.31, "SrO": 4.79}, "mixing_energy_meV_per_atom": 22.9, "interaction_parameter_eV_per_shared_site": 0.246, "formation_energy_eV_per_atom": -3.013, "density_g_per_cm3": 4.67, "volume_Å3_per_atom": 16.35, "volume_above_vegards_law_percent": 0.4, "mean_nearest_neighbour_distances_Å": {"Ca–O": 2.48, "Sr–O": 2.56}}, "ground_state": {"method": "r²SCAN", "program": "dft", "energy_above_hull_meV_per_atom": 23}, "notes_on_the_results": {"notes": ["The structure is the supercell's average, in CaO's symmetry, and the atoms lie up to 0.13 Å from its sites. A learned potential took the relaxation's first steps, and DFT finished it."]}, "run_times": {"this_property": ["r²SCAN single point, 3 runs (2 atoms): from 3 s (7×7×7 k-mesh, spin-polarised) to 5 s (520 k-points) on 4 vCPUs, summing to 12 s.", "r²SCAN relaxation (2 atoms, 7×7×7 k-mesh, 4 steps): 5 s on 4 vCPUs (Intel Xeon).", "r²SCAN single point with band energies, 3 runs (2 atoms): from 2 s (7×7×7 k-mesh, bands at 73 k-points) to 4 s (65 k-points, bands at 2 k-points) on 4 vCPUs, summing to 10 s.", "The learned potential PET-MAD, first guess at the structure, which DFT may not use (2 atoms): 10 s on 4 vCPUs (AMD EPYC).", "r²SCAN single point, 3 runs (2 atoms): from 4 s (7×7×7 k-mesh, spin-polarised) to 5 s (520 k-points) on 4 vCPUs (AMD EPYC), summing to 13 s.", "r²SCAN relaxation (2 atoms, 7×7×7 k-mesh, 5 steps): 5 s on 4 vCPUs (AMD EPYC).", "r²SCAN relaxation (130 atoms, 2×2×2 k-mesh, 5 steps): 1.9 min on 16 vCPUs (AMD EPYC).", "r²SCAN single point with band energies, 4 runs (2 atoms): from 3 s (7×7×7 k-mesh, bands at 12 k-points) to 5 s (7×7×7 k-mesh, bands at 68 k-points) on 4 vCPUs (AMD EPYC), summing to 15 s.", "r²SCAN single point with band energies (130 atoms, 1 k-point, bands at 4 k-points): 35 s on 16 vCPUs (AMD EPYC).", "The learned potential PET-MAD, relaxations of the shaken end members, with the choice of their supercell (130 atoms): 39 s on 4 vCPUs (AMD EPYC).", "HSE06 single point with band energies, 2 runs (2 atoms, bands at 2 k-points): 5 s (6×6×6 k-mesh) and 6 s (65 k-points) on 16 vCPUs (AMD EPYC).", "HSE06 single point with band energies, 2 runs (2 atoms, bands at 2 k-points): 5 s (5×5×5 k-mesh) and 5 s (65 k-points) on 16 vCPUs (AMD EPYC).", "icet and the learned potential PET-MAD, search for a special quasirandom structure, and its relaxation to start DFT from (130 atoms): 32 s on 4 vCPUs (Intel Xeon).", "r²SCAN+SOC single point with band energies (2 atoms, 65 k-points, bands at 2 k-points): 4 s on 4 vCPUs (AMD EPYC).", "r²SCAN+SOC single point with band energies (2 atoms, 65 k-points, bands at 2 k-points): 5 s on 4 vCPUs (AMD EPYC).", "HSE06 single point with unfolded bands (130 atoms, 1 k-point, bands at 2 k-points): 18 min on 32 vCPUs (AMD EPYC).", "Together these used 11 vCPU-hours.", "Its runs, timed or not, include those on its pure end members."]}}